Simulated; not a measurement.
{"formula": "AcHS", "space_group": "P6_3/mmc", "property": "lattice thermal conductivity", "of": {"temperature_K": 600}, "method": {"name": "the phonons' Boltzmann equation with three-phonon, four-phonon and isotope scattering, and wave-like tunnelling between branches, on forces from r²SCAN", "program": "The DFT code, phono3py 4.13 and FourPhonon 1.3, with our own scripts for the force constants", "known_error": "In our test of r²SCAN near 300 K on 44 crystals that are bonded in three dimensions, it lay typically 13% above single crystals' measured values and 50% above polycrystals', and one in ten was off by a factor of 2. None of those was a metal or a magnet, or held hydrogen."}, "notes": ["The crystal is taken as perfectly ordered, and any mixing of its elements on one kind of site, as in a solid solution, would usually lower the conductivity, and greatly if their masses differ widely.", "The conductivity is a mean over directions, for the perfect lattice as it is at 0 K, whether or not that survives to this temperature.", "The force constants were fitted to the forces in 92 randomly displaced supercells, with Born charges found by perturbation theory with r²SCAN.", "The strongest bonds set the cubic forces' share, which says little of a loosely held atom.", "The carriers' medians are weighted by the heat that each mode carries, and that of the free path needn't be the product of the other two. These medians follow whichever modes still carry the heat, so more scattering can raise them.", "Branches are counted from the lowest at each wavevector.", "The phonons' mesh has 2,025 wavevectors, and a listed mode's share of the heat is that of all its equivalent wavevectors together. The modes nearest Γ also stand for the longer waves that the mesh misses, so their shares, and those of the lowest frequencies, depend on the mesh.", "Tunnelling between branches is in the conductivity, and is left out of the shares of the heat and of the medians.", "Hydrogen's zero-point motion is large, and its effect on the force constants is left out. In our test, r²SCAN gave LiH 1.5 times its measured conductivity, and NaH 3 times a pressed pellet's.", "Ac is taken as one isotope, and the defects that radioactive decay leaves in a real crystal, which lower its conductivity, are left out.", "Wavevectors q are in the reciprocal axes of the conventional cell.", "The vibrations are calculated without spin–orbit coupling, which can shift them with such heavy atoms.", "The remaining notes are on the crystal's structure and ground state.", "The gap in r²SCAN is typically 20 to 30% too narrow, by our tests."], "values": {"conductivity_W_per_m_K": 3.7, "conductivity_by_axis_W_per_m_K": {"a": 3.8, "b": 3.8, "c": 3.4}, "isotopically_pure_conductivity_W_per_m_K": 3.7, "conductivity_in_100_nm_grains_W_per_m_K": 2.7, "conductivity_by_axis_within_one_100_nm_grain_W_per_m_K": {"a": 3.0, "b": 3.0, "c": 2.2}, "frequency_below_which_heat_is_carried_in_100_nm_grains_cm-1": {"50%": 77, "90%": 194}, "percent_of_heat_by_the_lowest_three_branches_in_100_nm_grains": 53, "lattice_thermal_diffusivity_mm2_per_s": 2.0, "isochoric_heat_capacity_MJ_per_m3_K": 1.8, "heat_carriers": {"median_free_path_nm": 15, "median_speed_km_per_s": 2.2, "median_lifetime_ps": 6.9, "percent_of_heat_capacity_that_carries_half_the_heat": 2.8}, "frequency_below_which_heat_is_carried_cm-1": {"50%": 64, "90%": 131}, "percent_of_heat_by_frequency_cm-1": {"0 to 100": 81, "100 to 200": 12, "200 to 300": 2, "300 to 400": 0, "400 to 500": 0, "500 to 600": 0, "600 to 700": 4, "over 700": 1}, "percent_of_heat_by_branch": {"1": 17, "2": 18, "3": 27, "4": 12, "5": 10, "6": 8, "7 to 18": 9}, "modes_that_carry_the_most_heat": [{"branch": 3, "at": "q = (0, 0, 1/9)", "equivalent_wavevectors": 2, "frequency_cm-1": 19, "speed_km_per_s": 3.9, "lifetime_ps": 280, "percent_of_heat": 6.2}, {"branch": 1, "at": "q = (1/15, 0, 1/9)", "equivalent_wavevectors": 12, "frequency_cm-1": 19, "speed_km_per_s": 2.4, "lifetime_ps": 75, "percent_of_heat": 3.9}, {"branch": 3, "at": "q = (1/15, 0, 0)", "equivalent_wavevectors": 6, "frequency_cm-1": 28, "speed_km_per_s": 4.5, "lifetime_ps": 30, "percent_of_heat": 3.4}, {"branch": 3, "at": "q = (1/15, 0, 1/9)", "equivalent_wavevectors": 12, "frequency_cm-1": 34, "speed_km_per_s": 4.3, "lifetime_ps": 14, "percent_of_heat": 2.4}, {"branch": 2, "at": "q = (1/15, 0, 0)", "equivalent_wavevectors": 6, "frequency_cm-1": 17, "speed_km_per_s": 2.7, "lifetime_ps": 57, "percent_of_heat": 2.3}, {"branch": 2, "at": "q = (1/15, 0, 1/9)", "equivalent_wavevectors": 12, "frequency_cm-1": 20, "speed_km_per_s": 2.6, "lifetime_ps": 33, "percent_of_heat": 2.0}, {"branch": 1, "at": "q = (1/15, 0, 2/9)", "equivalent_wavevectors": 12, "frequency_cm-1": 27, "speed_km_per_s": 2.4, "lifetime_ps": 49, "percent_of_heat": 1.9}, {"branch": 3, "at": "q = (1/15, 1/15, 1/9)", "equivalent_wavevectors": 12, "frequency_cm-1": 51, "speed_km_per_s": 4.2, "lifetime_ps": 8.3, "percent_of_heat": 1.0}], "heat_capacity_weighted_anharmonic_linewidth_percent_of_frequency": 3.5, "cubic_forces_at_classical_thermal_displacements_percent_of_harmonic": 23, "four_phonon_percent_of_heat_carrying_phonons_scattering": 13, "tunnelling_percent_of_conductivity": 3}, "structure": {"cell": {"a": 4.233, "c": 7.865}, "sites": [["Ac", "2c", "1/3", "2/3", 0.25], ["H", "2d", "1/3", "2/3", 0.75], ["S", "2a", 0, 0, 0]], "relaxed_in": "r²SCAN", "starting_structure": "a calculated one from the Alexandria database"}, "ground_state": {"method": "r²SCAN", "program": "dft", "energy_above_hull_meV_per_atom": 0, "magnetic_order": "none"}, "notes_on_the_results": {"notes": ["The conductivity would be 25% higher without four-phonon scattering, and 1% lower in the relaxation-time approximation.", "Our own correction for the longest sound waves, which phono3py's mesh samples poorly, gives 8% of the conductivity.", "The grains' walls are taken to scatter every phonon. The conductivity in grains includes 0.09 W/(m K) of tunnelling, which was calculated again with the walls' scattering added to the modes' widths. The values by axis within one grain include tunnelling.", "By the fitted force constants, the lowest optical mode at Γ is 71 cm⁻¹, moving the atoms mostly perpendicular to c, with 100% of its kinetic energy on Ac; and the lowest mode of the waves that double the cell, at A, is 50 cm⁻¹, moving the atoms mostly perpendicular to c, with 93% of its kinetic energy on Ac. A mode can be low because its atoms are heavy, so these shares needn't show which atom is held most loosely.", "A separate calculation of its harmonic spectrum, by frozen waves, found no imaginary mode at its own wavevectors."]}, "run_times": {"this_property": ["Drawing of randomly displaced supercells: 1 s on 4 vCPUs (AMD EPYC).", "r²SCAN single point, 90 runs: from 20 s (18 atoms, 16 k-points) to 76 s (30 atoms, 12 k-points) on 4 vCPUs (Intel Xeon), summing to 63 min.", "r²SCAN single point, 6 runs: from 7 s (18 atoms, 54 k-points) to 40 s (30 atoms, 36 k-points) on 16 vCPUs, summing to 2.1 min.", "r²SCAN DFPT permittivity and Born charges with their ground state (6 atoms, 108 k-points, 144-point k-mesh for the field's response in a reduced basis, 400-point k-mesh for the sum of the electric susceptibility): 3.0 min on 4 vCPUs (Intel Xeon).", "phono3py and FourPhonon, phonon Boltzmann transport with three-phonon scattering and randomly sampled four-phonon processes, after a fit of force constants to given forces (6 atoms, 2,025 three-phonon q-points): 2.1 min on 16 vCPUs (AMD EPYC).", "Together these used 5.5 vCPU-hours."]}}